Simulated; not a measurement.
{"formula": "Ti4Ru3Pt", "space_group": "Pmmm", "property": "orbital make-up of the electronic states", "method": {"name": "r²SCAN, with Löwdin's projections of the states", "program": "our DFT code", "known_error": "In our tests on 61 crystals, our DFT code and VASP agreed within 0.05 eV on a centre and 1 point on a share nine times in ten, but another choice of orbitals often changes a share by 10 to 60% of itself, and typically moves a centre by 0.1 eV, or by 0.3 for an early metal's d and 0.7 for a metal's p."}, "notes": ["Our DFT code projects the states on free atoms' orbitals, made orthogonal by Löwdin's method, and our own script averages over energy, so counts and shares are approximate.", "A shell's centre is the mean energy of the middle 80% of its filled states, over all its element's atoms, and its marks are the means around their 10% and 90% points. Its count includes its share of the bonds, so a formally empty shell has one too.", "Energies are from the Fermi level, and states are counted down to −12 eV, or −17 for Ti 3d. A shell may have gaps between its marks, so its centre is a mean and needn't be a level. Weight in a distant band can pull a mark far out, and the centre too.", "Densities of states are of both spins, and are converged to about 5%, except beside narrow peaks and in dips. Those at the Fermi level are averaged over about 0.1 eV, so beside a steep edge they take in its tail.", "The rest of the states lies in shells that aren't named, such as most elements' outer s, or in no orbital, as between the atoms. Most metals' empty p shells aren't projected on, so their neighbours' counts and shares take in part of that weight.", "These states are calculated without spin–orbit coupling, which would split Pt 5d."], "values": {"filled_shells": {"Ti 3d": {"electrons_per_atom": 2.8, "centre_eV": -3.01, "lower_mark_eV": -5.3, "upper_mark_eV": -0.7}, "Ru 4d": {"electrons_per_atom": 7.4, "centre_eV": -3.34, "lower_mark_eV": -4.9, "upper_mark_eV": -1.9}, "Pt 5d": {"electrons_per_atom": 8.9, "centre_eV": -4.84, "lower_mark_eV": -5.9, "upper_mark_eV": -2.6}}, "states_at_the_fermi_level_per_eV_per_atom": 0.81, "mean_states_per_eV_per_atom_in_ranges_from_the_fermi_level": {"−1.5 to 0 eV": 0.33, "−0.3 to 0 eV": 0.46, "0 to 0.3 eV": 1.21, "0 to 1.5 eV": 1.78}, "shares_at_the_fermi_level_percent": {"Ti 3d": 60, "Ru 4d": 19, "Pt 5d": 13, "the rest": 8}, "states_at_the_fermi_level_per_eV_per_atom_of_its_element": {"Ti 3d": 0.97, "Ru 4d": 0.42, "Pt 5d": 0.83}}, "structure": {"cell": {"a": 3.129, "b": 4.347, "c": 8.643}, "sites": [["Ti", "1a", 0, 0, 0], ["Ti", "1c", 0, 0, 0.5], ["Ti", "2r", 0, 0.5, 0.2423], ["Ru", "1f", 0.5, 0.5, 0], ["Ru", "2s", 0.5, 0, 0.2515], ["Pt", "1h", 0.5, 0.5, 0.5]], "relaxed_in": "r²SCAN", "starting_structure": "a calculated one from the Alexandria database"}, "ground_state": {"method": "r²SCAN", "program": "our DFT code", "energy_above_hull_meV_per_atom": 67, "magnetic_order": "none"}, "notes_on_the_results": {"notes": ["Within 1.5 eV of the Fermi level the density of states, per eV and atom and averaged over about 0.1 eV, is highest (2.32) at +0.80 eV. Within 1.5 eV of the Fermi level it is lowest (0.25) at −0.85 eV."]}, "run_times": {"this_property": ["Our DFT code, r²SCAN single point with density of states (8 atoms, 352 k-points, 2,520-point k-mesh for the density of states): 20 s on 16 vCPUs (Intel Xeon)."]}}